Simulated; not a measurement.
{"material": "amorphous Al₄₆La₂₄Y₁₉B₁₁ oxynitride with 41% N", "family": "silicate glasses and oxynitrides", "design": {"base": "Al", "second": "B", "second_percent": 11, "third": "Y", "third_percent": 19, "fourth": "La", "fourth_percent": 24, "nitrogen": 41}, "nominal_atomic_percent": {"Al": 20.49, "B": 4.9, "La": 10.69, "N": 22.74, "O": 32.72, "Y": 8.46}, "method": "One cell of this glass, which learned potentials quenched from the melt and DFT then relaxed. One cell's values scatter about the glass's. Springs kept the hot anions from pairing. So fast a quench leaves more disorder than a real glass has, and the composition may really crystallise or unmix. VASP then calculated the cells in r²SCAN+rVV10 at one k-point, without spin. A cell counts as relaxed if no force is over 0.15 eV/Å. A learned potential proposes how the ions follow a strain or a field, and directions in which it slides are pinned. That can leave one cell's modulus a fifth too high. The moduli are Voigt's averages, an upper bound. Neighbours are counted within 1.32 times the cation's usual distance to its three nearest anions, and their means are over the cations. The mean bond length averages each kind of bond's median. The formation energy is from the elements' crystals and molecules, whose runs had their own cutoff and k-meshes, with no correction. The electrons' responses are plain r²SCAN's. The spectrum is of independent electrons on a finer mesh, with the empty bands raised by HSE06's shift. Tauc's line is fitted where α is 30,000 to 200,000 per cm, and no gap is given where it ends well below the cells' lowest transitions. The index is at 633 nm, from ε∞ in a finite field, with that spectrum's dispersion.", "check_against_measurements": {"summary": "Against measurements on dense films and bulk glasses of oxides and oxynitrides, this method's mean error, and its root-mean-square error in a change, were: density 1% low and 5% (45 cases); Young's modulus 18% low and 21% (29 cases); index 1% high and 3% (34 cases); dielectric constant κ 3% low and 37% (76 cases); Tauc gap 13% low and 23% (31 cases, and 1 with no value). Over amorphous materials of all sorts, they were 1% high and 2% for 50 bond lengths, and 1% high and 13% for 53 coordination numbers. No formation energy or thermal conductivity was compared.", "properties": {"density": {"bar": "met", "least_change_taken_as_resolved": "12%"}, "Young's modulus": {"bar": "missed, with an error in a change of 21% (23% among films), against a bar of 11% and 64% for predicting no change", "least_change_taken_as_resolved": "26%"}, "refractive index": {"bar": "missed, with an error in a change of 4.1% among films, against a bar of 3.5% and 19% for predicting no change", "least_change_taken_as_resolved": "7%"}, "dielectric constant κ": {"bar": "missed, with an error in a change of 37% (45% among films), against a bar of 15% and 90% for predicting no change", "least_change_taken_as_resolved": "57%"}, "Tauc gap": {"bar": "missed, with an error in a change of 23%, against a bar of 9% and 39% for predicting no change", "least_change_taken_as_resolved": "26%"}, "mean bond length": {"bar": "missed, with an error in a change of 2.7% among films, against a bar of 2% and 22% for predicting no change", "least_change_taken_as_resolved": "4%"}, "mean coordination number": {"bar": "missed, with an error in a change of 13% (15% among films), against a bar of 10% and 69% for predicting no change", "least_change_taken_as_resolved": "17%"}}}, "caution": "Some of these results are doubtful; see the notes after them.", "atoms_in_the_cell": {"Al": 21, "B": 5, "La": 10, "N": 23, "O": 33, "Y": 9}, "density_g_per_cm3": 4.485, "youngs_modulus_gpa": 104.483, "mean_coordination": 4.867, "mean_bond_length_angstrom": 2.149, "formation_energy_ev_per_atom": -2.557, "static_dielectric_constant": 17.625, "refractive_index": 2.067, "tauc_gap_ev": 3.949, "bulk_modulus_gpa": 99.815, "shear_modulus_gpa": 39.411, "electronic_dielectric_constant": 4.103, "hse06_gap_between_levels_at_gamma_ev": 3.628, "failures": [], "structure_from_the_learned_potential": {"cubic_cell_side_angstrom": 11.074, "positions_angstrom": {"Al": [[10.751, 4.607, 5.989], [1.895, 5.718, 4.376], [6.928, 0.221, 4.514], [1.142, 2.601, 7.891], [6.182, 4.954, 2.511], [2.859, 0.402, 6.399], [0.105, 7.708, 4.358], [3.816, 10.797, 9.242], [0.056, 10.723, 5.987], [5.215, 9.285, 7.701], [4.288, 0.484, 3.912], [0.482, 7.895, 7.424], [8.22, 5.818, 0.184], [2.468, 0.73, 0.778], [6.628, 1.883, 2.025], [4.001, 2.524, 8.27], [3.41, 3.377, 2.508], [6.698, 0.664, 8.564], [6.217, 6.571, 5.402], [9.909, 8.011, 9.483], [5.308, 9.956, 2.172]], "B": [[5.491, 1.828, 10.439], [0.579, 4.113, 2.592], [8.695, 10.365, 9.951], [5.313, 6.189, 10.076], [8.131, 5.45, 5.924]], "La": [[5.519, 2.93, 5.426], [8.249, 8.872, 6.627], [2.66, 8.19, 9.819], [8.858, 2.14, 10.606], [3.416, 8.45, 5.526], [10.741, 4.962, 9.265], [9.719, 10.703, 2.492], [3.809, 6.971, 2.277], [8.967, 3.625, 3.337], [7.081, 4.575, 8.312]], "N": [[2.531, 3.293, 8.951], [6.622, 6.351, 10.287], [9.69, 6.896, 10.868], [6.145, 2.385, 0.32], [4.857, 9.255, 9.591], [2.63, 10.941, 4.613], [1.923, 4.315, 3.133], [1.106, 0.912, 6.915], [5.004, 1.267, 9.27], [5.584, 7.881, 6.544], [9.086, 4.629, 6.693], [6.751, 4.925, 6.009], [4.031, 6.02, 9.785], [3.542, 10.137, 7.463], [7.794, 5.557, 1.93], [2.293, 0.027, 10.169], [4.335, 8.905, 3.311], [10.195, 8.368, 2.942], [8.202, 6.764, 5.233], [5.985, 0.43, 2.88], [10.63, 2.376, 8.904], [8.56, 9.159, 9.265], [1.847, 7.445, 3.689]], "O": [[4.513, 4.623, 1.815], [0.399, 8.883, 8.964], [3.763, 2.228, 3.753], [6.596, 10.406, 7.491], [1.083, 0.329, 1.916], [5.766, 6.303, 3.657], [6.479, 3.32, 3.119], [9.784, 10.859, 10.67], [8.657, 4.397, 10.236], [0.992, 4.264, 7.115], [3.309, 5.615, 5.41], [7.588, 2.13, 8.206], [3.62, 1.979, 6.667], [0.274, 6.051, 5.18], [5.376, 0.497, 5.35], [0.245, 8.837, 5.9], [2.038, 7.162, 7.618], [7.933, 9.838, 4.391], [10.109, 7.056, 7.951], [2.099, 8.133, 0.968], [10.752, 5.148, 2.53], [8.429, 1.76, 1.908], [10.743, 0.248, 4.389], [9.692, 10.838, 7.016], [3.745, 10.822, 1.595], [7.818, 1.695, 5.05], [4.974, 3.888, 7.758], [0.059, 2.86, 2.361], [6.662, 8.945, 1.549], [2.886, 2.453, 1.082], [7.529, 0.097, 10.056], [1.233, 5.511, 10.896], [10.669, 3.083, 5.081]], "Y": [[2.936, 4.264, 10.849], [3.106, 5.223, 7.521], [9.285, 1.989, 6.707], [7.959, 7.622, 3.111], [0.361, 0.085, 9.093], [6.728, 8.654, 10.5], [2.14, 9.647, 2.733], [1.236, 1.774, 4.006], [0.215, 6.918, 1.362]]}}, "structure_relaxed_by_dft": {"cubic_cell_side_angstrom": 11.066, "positions_angstrom": {"Al": [[10.755, 4.607, 5.982], [1.916, 5.698, 4.357], [6.887, 0.19, 4.503], [1.151, 2.586, 7.894], [6.164, 4.969, 2.538], [2.87, 0.383, 6.397], [0.135, 7.695, 4.365], [3.808, 10.789, 9.247], [0.085, 10.717, 5.975], [5.212, 9.257, 7.717], [4.235, 0.443, 3.845], [0.493, 7.897, 7.419], [8.204, 5.814, 0.192], [2.45, 0.753, 0.795], [6.621, 1.903, 2.024], [4.0, 2.523, 8.282], [3.398, 3.385, 2.509], [6.686, 0.651, 8.573], [6.234, 6.54, 5.421], [9.91, 8.008, 9.468], [5.314, 9.974, 2.142]], "B": [[5.473, 1.835, 10.446], [0.565, 4.116, 2.565], [8.692, 10.362, 9.953], [5.32, 6.184, 10.066], [8.152, 5.421, 5.926]], "La": [[5.512, 2.879, 5.436], [8.258, 8.885, 6.624], [2.67, 8.16, 9.799], [8.86, 2.136, 10.593], [3.463, 8.452, 5.493], [10.729, 4.953, 9.224], [9.712, 10.715, 2.481], [3.854, 7.032, 2.241], [8.955, 3.653, 3.324], [7.089, 4.554, 8.304]], "N": [[2.525, 3.297, 8.954], [6.636, 6.334, 10.258], [9.646, 6.918, 10.866], [6.123, 2.42, 0.325], [4.865, 9.262, 9.618], [2.583, 10.916, 4.622], [1.9, 4.305, 3.109], [1.124, 0.91, 6.928], [4.999, 1.259, 9.274], [5.596, 7.834, 6.586], [9.105, 4.621, 6.725], [6.78, 4.87, 5.965], [4.033, 6.011, 9.794], [3.533, 10.1, 7.483], [7.775, 5.571, 1.941], [2.293, 0.029, 10.185], [4.333, 8.953, 3.306], [10.233, 8.387, 2.946], [8.213, 6.752, 5.242], [6.006, 0.433, 2.859], [10.619, 2.375, 8.898], [8.583, 9.175, 9.233], [1.88, 7.434, 3.693]], "O": [[4.495, 4.649, 1.852], [0.415, 8.863, 8.969], [3.733, 2.207, 3.736], [6.584, 10.385, 7.495], [1.06, 0.352, 1.925], [5.76, 6.326, 3.682], [6.465, 3.33, 3.129], [9.782, 10.852, 10.687], [8.662, 4.395, 10.243], [0.999, 4.241, 7.1], [3.321, 5.551, 5.392], [7.573, 2.115, 8.189], [3.643, 1.945, 6.69], [0.286, 6.04, 5.161], [5.313, 0.417, 5.3], [0.279, 8.834, 5.896], [2.03, 7.132, 7.611], [7.883, 9.792, 4.386], [10.096, 7.071, 7.928], [2.105, 8.152, 0.954], [10.732, 5.163, 2.482], [8.418, 1.779, 1.9], [10.708, 0.277, 4.4], [9.71, 10.824, 7.003], [3.724, 10.894, 1.686], [7.768, 1.662, 5.072], [4.984, 3.873, 7.762], [0.02, 2.868, 2.333], [6.608, 8.9, 1.527], [2.858, 2.474, 1.081], [7.519, 0.095, 10.065], [1.24, 5.575, 10.817], [10.649, 3.096, 5.061]], "Y": [[2.918, 4.279, 10.843], [3.112, 5.213, 7.504], [9.282, 1.971, 6.68], [7.96, 7.635, 3.139], [0.366, 0.077, 9.098], [6.747, 8.633, 10.473], [2.083, 9.635, 2.735], [1.223, 1.777, 3.971], [0.211, 6.93, 1.333]]}}, "notes_on_the_results": {"known_limit": "Over the 6 cells of amorphous Al₄₆La₂₄Y₁₉B₁₁ oxynitride with 41% N, 9 of the 30 B atoms have only two neighbours. The learned potential's fast quench often leaves such atoms, so boron's coordination here, and the properties that depend on it, needn't be a real glass's."}, "run_times": ["melt and quench on the learned potential PET-MAD-S 1.6 (with VASP's single points, to correct its pressure), 6 runs (101 atoms): 5,597 to 9,266 s each on 4 vCPUs (AMD EPYC, Intel Xeon).", "r²SCAN+rVV10 relaxation in VASP, 6 runs (101 atoms): 414 to 1,447 s each on 16 vCPUs (AMD EPYC).", "r²SCAN response to a field in VASP, 4 runs (101 atoms): 1,700 to 3,010 s each on 16 vCPUs (AMD EPYC).", "r²SCAN+rVV10 force constants in VASP, 4 runs (101 atoms): 809 to 1,157 s each on 16 vCPUs (AMD EPYC, Intel Xeon).", "r²SCAN+rVV10 elastic constants in VASP, 6 runs (101 atoms): 821 to 1,356 s each on 16 vCPUs (AMD EPYC, Intel Xeon).", "HSE06 levels in VASP, 4 runs (101 atoms): 262 to 534 s each on 16 vCPUs (AMD EPYC).", "r²SCAN optical spectrum in VASP, 4 runs (101 atoms): 910 to 1,420 s each on 16 vCPUs (AMD EPYC)."]}